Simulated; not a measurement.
{"formula": "HfVO4", "space_group": "P2/c", "property": "shifts of the vibrations at Γ with pressure", "method": {"name": "harmonic modes at Γ, from force constants by displacements in r²SCAN+U, in cells with 2% less and more volume, with the shape and atoms relaxed, in the same magnetic order", "program": "The DFT code, with our own scripts for the modes and their slopes", "known_error": "We haven't tested a magnet's slopes against measurement, but in 14 insulators without moments, half of 62 measured slopes, all under 10 cm⁻¹ per GPa, were met within 0.4."}, "notes": ["A Grüneisen parameter is −d ln ν/d ln V, and a slope is that times the frequency over the bulk modulus, both at zero pressure and 0 K.", "In our tests, two codes' Grüneisen parameters differed by up to 0.15 for lines above 170 cm⁻¹, and mostly by up to 0.4 for those from 90 to 150, and none under 90 was compared. For a line near 90 cm⁻¹ that pressure softens fast, they were −5.9 and −4.4.", "Polar modes are taken at their transverse frequencies.", "The cell's angles change too, so the axes' changes needn't add up to the volume's.", "The values leave out spin–orbit coupling.", "The remaining notes are on the crystal's structure and ground state.", "r²SCAN+U can choose the wrong magnetic order, or give one to a crystal that really has none.", "A U can give moments to a compound with one d electron that really has none, as it does the metal SrVO₃, and VO₂, whose ions really pair."], "structure": {"cell": {"a": 4.852, "b": 5.116, "c": 5.002, "beta": 96.78}, "sites": [["Hf", "2e", 0, 0.2389, 0.25], ["V", "2f", 0.5, 0.6985, 0.25], ["O", "4g", 0.2365, 0.0789, 0.5948], ["O", "4g", 0.2527, 0.4359, 0.9822]], "relaxed_in": "r²SCAN+U (U = 1 eV on V)", "starting_structure": "a calculated one from the Alexandria database"}, "values": {"highest_mode_slope_cm-1_per_GPa": 4.0, "highest_mode_gruneisen_parameter": 1.22, "least_gruneisen_parameter_of_modes_from_50_cm-1": 0.42, "modes": [{"frequency_cm-1": 116, "symmetry": "Bg", "allowed_in": "Raman", "gruneisen_parameter": 2.7, "slope_cm-1_per_GPa": 1.3, "kinetic_energy_and_motion": "Hf 95%"}, {"frequency_cm-1": 133, "symmetry": "Bg", "allowed_in": "Raman", "gruneisen_parameter": 2.9, "slope_cm-1_per_GPa": 1.6, "kinetic_energy_and_motion": "Hf 88%"}, {"frequency_cm-1": 146, "symmetry": "Ag", "allowed_in": "Raman", "gruneisen_parameter": 2.8, "slope_cm-1_per_GPa": 1.7, "kinetic_energy_and_motion": "Hf 85%"}, {"frequency_cm-1": 184, "symmetry": "Bu", "allowed_in": "infrared", "gruneisen_parameter": 4.86, "slope_cm-1_per_GPa": 3.7, "kinetic_energy_and_motion": "O 72%, Hf 22%"}, {"frequency_cm-1": 203, "symmetry": "Bu", "allowed_in": "infrared", "gruneisen_parameter": 0.96, "slope_cm-1_per_GPa": 0.8, "kinetic_energy_and_motion": "V 56%, Hf 24%, O 20%"}, {"frequency_cm-1": 204, "symmetry": "Au", "allowed_in": "infrared", "gruneisen_parameter": 2.83, "slope_cm-1_per_GPa": 2.4, "kinetic_energy_and_motion": "V 43%, Hf 37%, O 20%"}, {"frequency_cm-1": 215, "symmetry": "Ag", "allowed_in": "Raman", "gruneisen_parameter": 2.53, "slope_cm-1_per_GPa": 2.2, "kinetic_energy_and_motion": "O 85%"}, {"frequency_cm-1": 242, "symmetry": "Bu", "allowed_in": "infrared", "gruneisen_parameter": 0.44, "slope_cm-1_per_GPa": 0.4, "kinetic_energy_and_motion": "O 82%"}, {"frequency_cm-1": 250, "symmetry": "Bg", "allowed_in": "Raman", "gruneisen_parameter": 1.05, "slope_cm-1_per_GPa": 1.1, "kinetic_energy_and_motion": "O 79%, V 20%"}, {"frequency_cm-1": 265, "symmetry": "Bg", "allowed_in": "Raman", "gruneisen_parameter": 1.61, "slope_cm-1_per_GPa": 1.8, "kinetic_energy_and_motion": "V 86%"}, {"frequency_cm-1": 283, "symmetry": "Au", "allowed_in": "infrared", "gruneisen_parameter": 1.54, "slope_cm-1_per_GPa": 1.8, "kinetic_energy_and_motion": "O 98%"}, {"frequency_cm-1": 320, "symmetry": "Ag", "allowed_in": "Raman", "gruneisen_parameter": 1.39, "slope_cm-1_per_GPa": 1.8, "kinetic_energy_and_motion": "O 98%"}, {"frequency_cm-1": 325, "symmetry": "Au", "allowed_in": "infrared", "gruneisen_parameter": 0.42, "slope_cm-1_per_GPa": 0.6, "kinetic_energy_and_motion": "O 84%, V 15%"}, {"frequency_cm-1": 328, "symmetry": "Bu", "allowed_in": "infrared", "gruneisen_parameter": 1.89, "slope_cm-1_per_GPa": 2.6, "kinetic_energy_and_motion": "O 92%"}, {"frequency_cm-1": 355, "symmetry": "Ag", "allowed_in": "Raman", "gruneisen_parameter": 1.69, "slope_cm-1_per_GPa": 2.5, "kinetic_energy_and_motion": "V 61%, O 32%"}, {"frequency_cm-1": 357, "symmetry": "Bu", "allowed_in": "infrared", "gruneisen_parameter": 1.06, "slope_cm-1_per_GPa": 1.6, "kinetic_energy_and_motion": "O 48%, V 45%; stretches V–O"}, {"frequency_cm-1": 381, "symmetry": "Bg", "allowed_in": "Raman", "gruneisen_parameter": 0.79, "slope_cm-1_per_GPa": 1.2, "kinetic_energy_and_motion": "V 59%, O 28%"}, {"frequency_cm-1": 413, "symmetry": "Bu", "allowed_in": "infrared", "gruneisen_parameter": 1.75, "slope_cm-1_per_GPa": 3.0, "kinetic_energy_and_motion": "O 89%"}, {"frequency_cm-1": 420, "symmetry": "Bg", "allowed_in": "Raman", "gruneisen_parameter": 2.19, "slope_cm-1_per_GPa": 3.8, "kinetic_energy_and_motion": "O 97%"}, {"frequency_cm-1": 439, "symmetry": "Ag", "allowed_in": "Raman", "gruneisen_parameter": 0.68, "slope_cm-1_per_GPa": 1.2, "kinetic_energy_and_motion": "O 97%; stretches V–O"}, {"frequency_cm-1": 448, "symmetry": "Au", "allowed_in": "infrared", "gruneisen_parameter": 1.33, "slope_cm-1_per_GPa": 2.5, "kinetic_energy_and_motion": "O 81%, V 18%"}, {"frequency_cm-1": 484, "symmetry": "Bg", "allowed_in": "Raman", "gruneisen_parameter": 1.08, "slope_cm-1_per_GPa": 2.1, "kinetic_energy_and_motion": "O 94%"}, {"frequency_cm-1": 522, "symmetry": "Bg", "allowed_in": "Raman", "gruneisen_parameter": 1.32, "slope_cm-1_per_GPa": 2.9, "kinetic_energy_and_motion": "O 98%"}, {"frequency_cm-1": 524, "symmetry": "Ag", "allowed_in": "Raman", "gruneisen_parameter": 0.9, "slope_cm-1_per_GPa": 2.0, "kinetic_energy_and_motion": "O 98%"}, {"frequency_cm-1": 553, "symmetry": "Bu", "allowed_in": "infrared", "gruneisen_parameter": 1.63, "slope_cm-1_per_GPa": 3.7, "kinetic_energy_and_motion": "O 85%; stretches V–O"}, {"frequency_cm-1": 583, "symmetry": "Au", "allowed_in": "infrared", "gruneisen_parameter": 1.62, "slope_cm-1_per_GPa": 3.9, "kinetic_energy_and_motion": "O 96%; stretches V–O"}, {"frequency_cm-1": 619, "symmetry": "Bu", "allowed_in": "infrared", "gruneisen_parameter": 1.78, "slope_cm-1_per_GPa": 4.5, "kinetic_energy_and_motion": "O 69%, V 31%; stretches V–O"}, {"frequency_cm-1": 649, "symmetry": "Au", "allowed_in": "infrared", "gruneisen_parameter": 1.36, "slope_cm-1_per_GPa": 3.6, "kinetic_energy_and_motion": "O 99%"}, {"frequency_cm-1": 659, "symmetry": "Bg", "allowed_in": "Raman", "gruneisen_parameter": 1.49, "slope_cm-1_per_GPa": 4.1, "kinetic_energy_and_motion": "O 93%; stretches V–O"}, {"frequency_cm-1": 664, "symmetry": "Ag", "allowed_in": "Raman", "gruneisen_parameter": 1.46, "slope_cm-1_per_GPa": 4.0, "kinetic_energy_and_motion": "O 92%; stretches V–O"}, {"frequency_cm-1": 716, "symmetry": "Bg", "allowed_in": "Raman", "gruneisen_parameter": 1.52, "slope_cm-1_per_GPa": 4.5, "kinetic_energy_and_motion": "O 93%; stretches V–O"}, {"frequency_cm-1": 733, "symmetry": "Au", "allowed_in": "infrared", "gruneisen_parameter": 1.18, "slope_cm-1_per_GPa": 3.6, "kinetic_energy_and_motion": "O 100%; stretches V–O"}, {"frequency_cm-1": 792, "symmetry": "Ag", "allowed_in": "Raman", "gruneisen_parameter": 1.22, "slope_cm-1_per_GPa": 4.0, "kinetic_energy_and_motion": "O 95%; stretches V–O"}], "bulk_modulus_GPa": 242, "percent_change_of_axes_for_1_percent_of_volume": {"a": 0.27, "b": 0.48, "c": 0.24}}, "ground_state": {"method": "r²SCAN+U", "program": "dft", "energy_above_hull_meV_per_atom": 13, "magnetic_order": "antiferromagnetic"}, "notes_on_the_results": {"notes": ["A separate calculation of its harmonic spectrum, by frozen waves, found no imaginary mode at its own wavevectors."]}, "run_times": {"this_property": ["r²SCAN+U relaxation in a fixed cell, 7 runs (24 atoms, 168 k-points, spin-polarised): from 43 s (3 steps) to 1.7 min (6 steps) on 16 vCPUs (AMD EPYC), summing to 8.6 min.", "r²SCAN+U finite-difference Γ-point phonons with their ground state, 3 runs (24 atoms, 90 k-points, spin-polarised): 10 to 22 min each on 16 vCPUs, summing to 51 min.", "Together these used 16 vCPU-hours."]}}